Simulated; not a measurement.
{"formula": "Cu5Ag", "space_group": "Cmmm", "property": "Bader charges", "method": {"name": "r²SCAN, with Bader's analysis of the density", "program": "our DFT code", "known_error": "In our tests on over 100 crystals, our DFT code's and VASP's mean charges of an element differed by 0.01 e in the median, and by about 0.3 e at most, in perchlorates, where our DFT code's match a calculation with all the electrons."}, "notes": ["A Bader charge is not an oxidation state: in a salt it's usually smaller, and in an alloy it also counts how the atoms share the space.", "Our own script averages the atoms' charges, and gives any maximum of the density on a bond between two like atoms of a non-metal or metalloid to those atoms.", "Electrons between the atoms, as in an electride, count as an atom's unless the density has a maximum there."], "structure": {"cell": {"a": 3.687, "b": 10.983, "c": 3.687}, "sites": [["Cu", "2a", 0, 0, 0], ["Cu", "4i", 0, 0.3276, 0], ["Cu", "4j", 0, 0.1725, 0.5], ["Ag", "2c", 0.5, 0, 0.5]], "relaxed_in": "r²SCAN", "starting_structure": "a calculated one from the Open Quantum Materials Database"}, "values": {"mean_charges_e": {"Cu": 0.04, "Ag": -0.18}, "mean_basin_volumes_Å3": {"Cu": 11.8, "Ag": 15.5}}, "ground_state": {"method": "r²SCAN", "program": "our DFT code", "energy_above_hull_meV_per_atom": 72, "magnetic_order": "none"}, "run_times": {"this_property": ["Our DFT code, r²SCAN single point with Bader charges (6 atoms, 1,200 k-points): 44 s on 4 vCPUs (Intel Xeon)."]}}